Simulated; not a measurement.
{"formula": "Sr2BiI", "space_group": "R-3m", "property": "refractive index and optical absorption", "method": {"name": "r²SCAN with spin–orbit coupling, by independent particles, with the shift that would give HSE06's gap without the coupling, and without excitons, local fields or phonons", "program": "dft", "known_error": "In our tests it missed 15 measured gaps of compounds of Tl, Pb or Bi by 0.4 eV on average, mostly too low, and eight refractive indices were 4% too high."}, "notes": ["Each transition is smeared by 0.1 eV, which limits how well an onset is placed.", "The remaining notes are on the crystal's structure and ground state.", "Without spin–orbit coupling, the gap in r²SCAN+rVV10 of a compound of Pb, Bi or Po can be far wider than the real one, as it is in PbTe and Bi₂Te₃.", "With spin–orbit coupling a gap in r²SCAN+rVV10 is usually too narrow, so it needn't be nearer the real one than the gap without."], "caution": "Some of these results are doubtful; see the notes after them.", "structure": {"cell": {"a": 4.887, "c": 23.36}, "sites": [["Sr", "6c", 0, 0, 0.2613], ["Bi", "3a", 0, 0, 0], ["I", "3b", 0, 0, 0.5]], "relaxed_in": "r²SCAN+rVV10", "starting_structure": "a calculated one, made by putting other elements into a structure from the Materials Project or the Crystallography Open Database and relaxing it with the learned potential PET-OMat"}, "values": {"refractive_index_at_long_wavelengths": 2.63, "electronic_permittivity": 6.93, "refractive_index_at_589_nm": 2.92, "refractive_index_at_589_nm_by_polarisation": {"across c": 2.85, "along c": 3.07}, "birefringence_at_long_wavelengths": 0.049, "birefringence_at_589_nm": 0.22, "abbe_number": null, "onset_of_direct_absorption_at_1_per_μm_eV": 1.3, "onset_above_band_gap_eV": 0.22, "onset_of_direct_absorption_at_10_per_μm_eV": 1.93, "direct_absorption_at_589_nm_per_μm": 13, "efficiency_of_an_ideal_solar_cell_0.5_μm_thick_by_direct_absorption_percent": 27.6}, "ground_state": {"method": "r²SCAN+rVV10", "program": "dft", "energy_above_hull_meV_per_atom": 14, "magnetic_order": "none"}, "notes_on_the_results": {"notes": ["Every transition is moved up by 0.09 eV, which without the coupling would make the least direct gap 1.58 eV, as in HSE06. The coupling narrows r²SCAN's least direct gap by 0.47 eV, to 1.01 eV, which the shift makes 1.11 eV. It narrows r²SCAN's band gap by 0.48 eV, and the same change turns the 1.56 eV in HSE06 into 1.08 eV.", "Some polarisation reaches 1 per μm at 1.26 eV, and at 1.37 eV all of them do, a spread of 0.11 eV. By axis, it is first reached at 1.26 eV across c and 1.37 eV along c.", "Up to 8 eV, the mean ε₂, smoothed by 0.1 eV, has peaks of 6.6 at 3.7 eV, 6.2 at 4.4 eV and 5.7 at 5.7 eV.", "Light of 589 nm lies above the direct gap, so the index there is the real part of a complex one, which we haven't tested and which can change fast with the wavelength. The mean index rises by 0.0092 from 656 to 486 nm, for an Abbe number of 209.7, which doesn't count, since the crystal absorbs at or near those wavelengths.", "Sunlight (AM1.5G) offers 44.6 mA/cm² above the band gap of 1.08 eV, of which a film 500 nm thick on a mirror, with no reflection at its front, absorbs 38.3. With only the radiative loss of a perfect absorber with that gap, a film's efficiency would be 27.6%.", "Without the coupling, by the same functional and shift, absorption would reach 1 per μm at 1.63 eV, which is 0.07 eV above its band gap of 1.56 eV; the spread between polarisations would be 0.27 eV; at 589 nm the absorption would be 11 per μm and the index 3.07; a film's efficiency would be 28.6%.", "The remaining notes are on the crystal's structure and ground state.", "The crystal lies 14 meV per atom above another structure of this formula, one from Alexandria in space group C2/c."]}, "run_times": {"this_property": ["r²SCAN single point, 2 runs (4 atoms): 7 s (64 k-points) and 11 s (256 k-points) on 4 vCPUs (Intel Xeon).", "r²SCAN single point with band energies, 2 runs (4 atoms, 64 k-points): 8 s (bands at 13 k-points) and 11 s (bands at 48 k-points) on 4 vCPUs (Intel Xeon).", "HSE06 single point with band energies (4 atoms, 108 k-points, bands at 2 k-points): 18 s on 16 vCPUs (Intel Xeon).", "r²SCAN+SOC single point with band energies (4 atoms, 64 k-points, with a search for the band edges over many further k-points): 8 s on 16 vCPUs (Intel Xeon).", "r²SCAN+SOC single point with independent-particle optics (4 atoms, 196 k-points, 12,544-point k-mesh for the optics, 128 bands): 5.7 min on 16 vCPUs (Intel Xeon).", "r²SCAN single point with independent-particle optics (4 atoms, 196 k-points, 12,544-point k-mesh for the optics, 64 bands): 31 s on 16 vCPUs (Intel Xeon).", "r²SCAN single point with independent-particle optics (4 atoms, 108 k-points, 64 bands, k·p interpolation between the k-points): 36 s on 4 vCPUs (Intel Xeon).", "Together these used 1.9 vCPU-hours."]}}